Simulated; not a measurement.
{"formula": "CuGa0.875B0.125Se2", "space_group": "I-42d", "property": "random alloy", "of": {"alloy": "CuGa1-xBxSe2", "x": 0.125}, "method": {"name": "r²SCAN on a special quasirandom cell of 96 atoms, at 0 K and without the entropy of mixing; the gap is HSE06's without spin–orbit coupling, self-consistent on one k-point, plus what a dense mesh adds in the end members, and with degenerate band edges averaged", "program": "The DFT code, and icet 4.0 for the arrangement", "known_error": "In our tests on 14 alloys of tetrahedral semiconductors, the gap (with spin–orbit coupling, where that was calculated) was on average 0.2 eV narrower than the measured one (mostly at low temperature)."}, "notes": ["The gap with spin–orbit coupling is HSE06's, less the 0.03 eV that the coupling takes from the end members' gaps in r²SCAN, in proportion.", "In our tests two codes' mixing energies differed by up to 1.3 meV per atom, which here would be 0.05 eV in the interaction parameter.", "The cell holds only 3 B atoms, so it is a rough stand-in for a random alloy, above all for the bowing.", "The distances are means over each shared site's 4 nearest atoms."], "values": {"band_gap_eV": 1.48, "band_gap_with_spin_orbit_eV": 1.45, "gap_type": "direct", "valence_top_at": "Γ", "conduction_bottom_at": "Γ", "bowing_at_this_x_eV": 0.9, "end_members_gaps_in_this_structure_eV": {"CuGaSe2": 1.35, "CuBSe2": 2.39}, "mixing_energy_meV_per_atom": 11.5, "interaction_parameter_eV_per_shared_site": 0.42, "formation_energy_eV_per_atom": -0.515, "density_g_per_cm3": 5.57, "volume_Å3_per_atom": 21.16, "volume_above_vegards_law_percent": 0.0, "mean_nearest_neighbour_distances_Å": {"Ga–Se": 2.43, "B–Se": 2.13}}, "structure": {"cell": {"a": 5.563, "c": 10.939}, "sites": [["Cu", "4a", 0, 0, 0], [{"Ga": 0.875, "B": 0.125}, "4b", 0, 0, 0.5], ["Se", "8d", 0.2526, 0.25, 0.125]], "relaxed_in": "r²SCAN", "starting_structure": "one between the relaxed CuGaSe2 and CuBSe2, both begun in the structure of CuGaSe2, which is a measured one from the Crystallography Open Database"}, "ground_state": {"method": "r²SCAN", "program": "dft", "energy_above_hull_meV_per_atom": 18}, "notes_on_the_results": {"notes": ["Two conduction states at Γ cross in this series. One is zinc blende's s-like state, which is the lower of the two in CuGaSe2. The cations' order folds the other to Γ from zinc blende's zone boundary, and it's the lower in CuBSe2, whose least gap needn't be at Γ. This cell's edge is the s-like one, by an unfolding of its semilocal levels onto zinc blende, with the shift that HSE06 gives them in the end members. The bowing is taken between the end members' HSE06 gaps to that same state, which are 1.35 eV in CuGaSe2 and 3.17 in CuBSe2.", "Among measured and predicted phases the hull is of CuGaSe2 (I-42d), Cu2GaSe3 (Cc) and BSe (C2/m), and lies 7 meV per atom below the end members in this structure, from which the mixing energy is taken.", "The structure is the supercell's average, in CuGaSe2's symmetry, and the atoms lie up to 0.38 Å from its sites. A learned potential took the relaxation's first steps, and DFT finished it.", "The formation energy is relative to fcc Cu, α-Ga, α-rhombohedral B and trigonal Se."]}, "run_times": {"this_property": ["r²SCAN single point, 3 runs (8 atoms): from 16 s (75 k-points, spin-polarised) to 24 s (256 k-points) on 4 vCPUs (Intel Xeon), summing to 56 s.", "r²SCAN relaxation (8 atoms, 5×5×5 k-mesh, 5 steps): 35 s on 4 vCPUs (Intel Xeon).", "r²SCAN single point with band energies, 2 runs (8 atoms, 147 k-points): 11 s (bands at 3 k-points) and 34 s (bands at 90 k-points) on 4 vCPUs.", "The learned potential PET-MAD, first guess at the structure, which DFT may not use (8 atoms): 9 s on 4 vCPUs (AMD EPYC).", "r²SCAN single point, 5 runs (8 atoms): from 10 s (96 k-points) to 14 s (288 k-points) on 4 vCPUs, summing to 61 s.", "r²SCAN relaxation, 2 runs (8 atoms, 75 k-points): 10 s (5 steps) and 10 s (6 steps) on 4 vCPUs (Intel Xeon).", "r²SCAN relaxation (96 atoms, 2×2×2 k-mesh, 4 steps): 79 s on 16 vCPUs (AMD EPYC).", "r²SCAN single point with band energies, 4 runs (8 atoms): from 7 s (75 k-points, bands at 3 k-points) to 15 s (75 k-points, bands at 61 k-points) on 4 vCPUs (Intel Xeon), summing to 36 s.", "r²SCAN single point with band energies (96 atoms, 1 k-point, bands at 1 k-point): 25 s on 16 vCPUs (Intel Xeon).", "The learned potential PET-MAD, relaxations of the shaken end members, with the choice of their supercell (96 atoms): 48 s on 4 vCPUs (AMD EPYC).", "HSE06 single point with band energies, 4 runs (8 atoms, bands at 3 k-points): from 9 s (75 k-points) to 17 s (12 k-points) on 16 vCPUs, summing to 57 s.", "icet and the learned potential PET-MAD, search for a special quasirandom structure, and its relaxation to start DFT from (96 atoms): 48 s on 4 vCPUs (AMD EPYC).", "r²SCAN+SOC single point with band energies, 2 runs (8 atoms, 12 k-points, bands at 3 k-points): 15 to 20 s each on 4 vCPUs (Intel Xeon).", "HSE06 single point with unfolded bands (96 atoms, 1 k-point, bands at 1 k-point): 26 min on 32 vCPUs (Intel Xeon).", "HSE06 single point with unfolded bands, 2 runs (8 atoms, 12 k-points, bands at 2 k-points): 66 to 84 s each on 16 vCPUs (Intel Xeon).", "r²SCAN single point with unfolded bands, 3 runs (bands at 2 k-points): from 2 s (8 atoms, 12 k-points) to 2.3 min (96 atoms, 1 k-point) on 16 vCPUs (Intel Xeon), summing to 2.6 min.", "Together these used 16 vCPU-hours.", "Its runs, timed or not, include those on its pure end members."]}}